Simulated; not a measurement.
{"property": "how strain changes a hop's barrier", "host": "4H-SiC", "formula": "SiC", "defect": "an interstitial Ti", "symbol": "Ti_i", "method": "Plane-wave PAW DFT, in a supercell of 160 sites with one k-point away from Γ, Gaussian smearing of 0.01 eV and no symmetry, at 0 K and without vibrations, dispersion or spin–orbit coupling. The starts are the lowest form and the highest saddle of the lowest path for long-range travel that a search with elastic bands had found in r²SCAN, without strain and with an older build. r²SCAN relaxed the atoms to 0.005 eV/Å without strain, and to 0.01 at each strain of the series. The saddle, to twice those forces, came from a minimum-mode search that tested its curvature and order once but not its ends, and was mostly followed by relaxations across that mode and our own Newton steps along it. HSE06 and PBEsol each moved the atoms again, without strain. Each method has its own lattice and elastic constants, and its cutoff's middle is 450 eV in r²SCAN, 390 eV in HSE06 and 390 eV in PBEsol. Each relaxed cell was searched for lower electronic states, with an open shell's net spin held. A strained one starts from the unstrained structure and magnetic order, so another form may come lower under strain. Dipoles come from the stress less the perfect supercell's, averaged over the defect's own symmetry. Charged formation energies have Kumagai and Oba's correction, with r²SCAN's static permittivity and its slope in the strain. Their dipoles take the band edge's own slope, in place of the program's estimated offset. A barrier is a plain difference of energies.", "known_error": "This kind missed its check against measurements. The main methods missed five measured migration volumes, all small, by 93% of their mean size on average. Only one was in a host with a gap, germanium, where r²SCAN has the right sign but over twice the size. No saddle's anisotropy was checked. A migration volume can depend on the supercell's size, mostly in oxides and Ge. In r²SCAN a larger supercell changed 13 of 77 migration volumes by over 10% and 0.5 Å³, with a median of 19% among those. Ten of them were among the 32 in oxides, and two among the five in Ge.", "definitions": "Strain and stress are positive in tension. The conventional cell's a lies along x and its b in the plane of x and y, and tensors are listed as xx, yy, zz, yz, xz and xy. The elastic dipole is minus the formation energy's slope in the strain, with the atoms' chemical potentials fixed. The relaxation volume is that energy's slope in the pressure, where 1 Å³ is 6.24 meV/GPa. It's the crystal's change of volume at a fixed number of sites. An atom's listed neighbours are only its nearest, and may leave out bonds that are over about a tenth longer. A charged defect's values depend on where its electrons go, and have the Fermi level tied to the valence band's top unless they name the conduction band. Where a strain splits either edge, dipoles and slopes take its mean. The barrier is the saddle's energy over the lowest form's, which needn't lie beside it, and leaves out the defect's formation. The migration dipole is the saddle's less the mean over the lowest form's orientations, and a positive migration volume means that pressure raises the barrier. Under biaxial strain the crystal is a film on the named plane with a free face, and under uniaxial stress a bar along the named direction with free sides, both by linear elasticity. Slopes are for the printed orientation under each equivalent plane or direction. The series takes at each sign the one that lowers the energy most, as if the defect could turn, and does so for the form and the saddle separately, so it gives the easiest copy of this hop, which needn't be enough for long-range travel. The barrier's slopes hold only while a strain splits the lowest form's orientations by less than kT.", "notes": ["This charge needn't be the stable one at a given Fermi level.", "Without strain, one such path runs only within one plane, or any equivalent one, and the search found none as low that spreads further.", "All the methods share a supercell and k-point that needn't have the host's symmetry. Where an unpaired electron has nearly equal orbitals to choose from, that can pick one or turn the dipole."], "host_crystal": {"space_group": "P6_3mc", "a_b_c_Å": {"r²SCAN": [3.078, 3.078, 10.077], "HSE06": [3.073, 3.073, 10.056], "PBEsol": [3.078, 3.078, 10.075]}, "volume_per_atom_Å3": {"r²SCAN": 10.33, "HSE06": 10.28, "PBEsol": 10.33}, "bulk_modulus_GPa": {"r²SCAN": 227, "HSE06": 233, "PBEsol": 222}, "elastic_constants_in_r²SCAN_GPa": {"C11": 524, "C12": 108, "C13": 51, "C33": 573, "C44": 172, "C66": 208}, "band_gap_eV": {"r²SCAN": 2.61, "HSE06": 3.15, "PBEsol": 2.12}, "gap_under_pressure_meV_per_GPa": {"r²SCAN": 2.2, "HSE06": 2.4, "PBEsol": 1.1}}, "lowest_form": {"charge": 2, "net_spin_μB": 2, "structure_in_r²SCAN": {"point_group_within_0.04_Å": "3m", "in_words": "One Ti lies between the sites, with 3 C at 2.09 to 2.10 Å, 3 Si at 2.23 Å, 3 C at 2.35 Å and 3 Si at 2.52 Å. The largest moments, in μB, are 1.01 on Ti.", "nearest_atoms_Å": ["Ti 0.00 0.00 0.00", "C 1.58 0.91 1.03", "C 0.00 -1.82 1.03", "C -1.58 0.91 1.03", "Si 1.71 0.99 -1.03", "Si 0.00 -1.98 -1.03", "Si -1.71 0.98 -1.03", "C 1.54 -0.89 -1.53", "C 0.00 1.78 -1.53", "C -1.54 -0.89 -1.53", "Si 1.62 -0.94 1.69", "Si 0.00 1.87 1.69", "Si -1.62 -0.94 1.69"]}, "Bader_charges_and_volumes_in_r²SCAN": "Ti +1.22 e and 7.7 Å³; the perfect host's C -2.89 e and 16.4 Å³; the perfect host's Si +2.89 e and 4.2 Å³", "elastic_dipole_eV": {"r²SCAN": [23.0, 23.0, 9.2, 0.0, 0.0, 0.0], "HSE06": [22.6, 22.6, 8.2, 0.0, 0.0, 0.0], "PBEsol": [22.2, 22.2, 6.5, 0.0, 0.0, 0.0]}, "relaxation_volume_Å3": {"r²SCAN": 13.0, "HSE06": 12.2, "PBEsol": 12.2}, "relaxation_volume_with_the_Fermi_level_at_the_conduction_band_Å3": {"r²SCAN": 13.7, "HSE06": 13.0, "PBEsol": 12.6}}, "saddle": {"charge": 2, "net_spin_μB": 2, "structure_in_r²SCAN": {"point_group_within_0.04_Å": "1", "in_words": "One Ti lies between the sites, with 1 C at 1.86 Å, 1 C at 2.09 Å, 2 Si at 2.23 to 2.29 Å, 1 C at 2.32 Å, 1 Si at 2.48 Å, 1 C at 2.51 Å and 1 Si at 2.69 Å. One Si lies between the sites, with 4 C at 1.81 to 1.96 Å, 1 Ti at 2.23 Å and 1 Si at 2.40 Å. A site of Si, which in the perfect crystal has 4 neighbours at a mean 1.89 Å, is empty, with 1 C at 1.85 Å, 2 C at 2.02 to 2.11 Å and 1 C at 2.42 Å from its middle. The host's other largest moves are C by 0.53 Å. The largest moments, in μB, are 1.10 on Ti and 0.13 on Si.", "nearest_atoms_Å": ["Si 0.36 0.05 -1.04", "Ti -0.65 0.00 0.95", "C 1.91 0.90 -0.66", "C 0.25 -1.78 -0.57", "C 0.37 -0.08 2.51", "C 0.30 -0.03 -2.98", "C -1.38 0.93 -0.77", "Si -1.31 -1.07 2.86", "C -2.74 -0.06 1.95", "Si 2.00 0.95 -2.55", "Si -2.92 -0.06 -0.03", "Si 0.35 1.75 2.73"]}, "Bader_charges_and_volumes_in_r²SCAN": "Ti +1.28 e and 9.2 Å³; Si +2.72 e and 4.4 Å³", "elastic_dipole_eV": {"r²SCAN": [20.4, 18.1, 30.0, -7.5, 4.3, 4.0], "HSE06": [19.6, 17.3, 30.3, -7.3, 4.4, 4.0], "PBEsol": [19.6, 17.7, 27.1, -7.4, 3.8, 4.0]}, "relaxation_volume_Å3": {"r²SCAN": 16.1, "HSE06": 15.5, "PBEsol": 15.5}, "relaxation_volume_with_the_Fermi_level_at_the_conduction_band_Å3": {"r²SCAN": 16.9, "HSE06": 16.2, "PBEsol": 15.9}}, "hop": {"largest_moves_between_its_ends": "Ti by (0.0, 1.8, 0.6) Å", "barrier_eV": {"r²SCAN": 3.05, "HSE06": 3.13, "PBEsol": 3.01}, "migration_dipole_eV": {"r²SCAN": [-2.6, -5.0, 20.7, -7.5, 4.3, 4.0], "HSE06": [-3.0, -5.3, 22.0, -7.3, 4.4, 4.0], "PBEsol": [-2.5, -4.5, 20.6, -7.4, 3.8, 4.0]}, "migration_volume_Å3": {"r²SCAN": 3.2, "HSE06": 3.2, "PBEsol": 3.3}, "slopes_of_the_barrier": {"meV_per_%_of_biaxial_strain": {"(0 0 1)": {"r²SCAN": 113, "HSE06": 127, "PBEsol": 115}}, "meV_per_%_of_strain_under_uniaxial_stress": {"[1 0 0]": {"r²SCAN": 31, "HSE06": 36, "PBEsol": 33}, "[1 1 0]": {"r²SCAN": 10, "HSE06": 15, "PBEsol": 9}, "[0 1 0]": {"r²SCAN": 94, "HSE06": 99, "PBEsol": 93}}}, "classical_rates_with_an_assumed_prefactor_of_1e13_per_s": {"at_400_°C": {"log10_of_hops_per_s": {"r²SCAN": -9.9, "HSE06": -10.5, "PBEsol": -9.5}, "factor_at_1_GPa_of_pressure": {"r²SCAN": 0.71, "HSE06": 0.71, "PBEsol": 0.7}, "range_of_the_methods_in_decades": 0.9}, "at_1000_°C": {"log10_of_hops_per_s": {"r²SCAN": 0.9, "HSE06": 0.6, "PBEsol": 1.1}, "factor_at_1_GPa_of_pressure": {"r²SCAN": 0.84, "HSE06": 0.83, "PBEsol": 0.83}, "range_of_the_methods_in_decades": 0.5}}}, "agreement_of_the_methods": "Each of the defect's volumes and slopes has 3 methods. Of the 9 that aren't close to zero, they agree on every sign, and their range is a median 6% of the largest size.", "series_in_r²SCAN": {"hydrostatic_pressure": {"volume_change_%": [-1.5, 0.0, 1.5], "pressure_GPa": [3.51, 0.0, -3.3], "lowest_form": {"mean_distance_from_Ti_to_its_3_nearest_C_Å": [2.084, 2.094, 2.103]}, "saddle": {"mean_distance_from_Ti_to_its_1_nearest_C_Å": [1.856, 1.859, 1.863]}, "barrier_eV": [3.121, 3.054, 2.986]}, "biaxial_strain_on_(0 0 1)": {"strain_%": [-2.0, -1.0, 0.0, 1.0, 2.0], "stress_GPa": [-13.58, -6.51, 0.0, 5.98, 11.45], "volume_change_per_unit_strain": 1.82, "lowest_form": {"mean_distance_from_Ti_to_its_3_nearest_C_Å": [2.064, 2.079, 2.094, 2.109, 2.124]}, "saddle": {"mean_distance_from_Ti_to_its_1_nearest_C_Å": [1.863, 1.862, 1.859, 1.855, 1.851]}, "barrier_eV": [2.776, 2.928, 3.054, 3.152, 3.218]}, "uniaxial_stress_along_[1 0 0]_unless_another_is_named": {"strain_%": [-1.0, 0.0, 1.0], "stress_GPa": [-5.12, 0.0, 4.86], "volume_change_per_unit_strain": 0.73, "lowest_form": {"mean_distance_from_Ti_to_its_3_nearest_C_Å": [2.087, 2.094, 2.1]}, "saddle": {"direction": ["[0 1 0]", null, "[1 1 0]"], "mean_distance_from_Ti_to_its_1_nearest_C_Å": [1.861, 1.859, 1.857]}, "barrier_eV": [2.957, 3.054, 3.059]}}, "run_times": ["r²SCAN relaxation and search for lower states of the perfect supercell, in the DFT code (160 atoms): 68 s on 8 vCPUs (AMD EPYC).", "r²SCAN relaxation and search for lower states, in the DFT code (161 atoms): 193 s on 8 vCPUs (Intel Xeon).", "r²SCAN relaxations and searches for lower states under strain of the perfect supercell, in the DFT code, 5 runs (160 atoms): 83 to 167 s each on 8 vCPUs (AMD EPYC).", "r²SCAN relaxations and searches for lower states under strain, in the DFT code (161 atoms): 1,310 s on 8 vCPUs (AMD EPYC).", "r²SCAN saddle search and search for lower states, in the DFT code (161 atoms): 1,191 s on 8 vCPUs (AMD EPYC).", "r²SCAN saddle searches and searches for lower states under strain, in the DFT code (161 atoms): 2,155 s on 8 vCPUs (Intel Xeon).", "HSE06 relaxation and search for lower states of the perfect supercell, in the DFT code (160 atoms): 23 s on one H100.", "HSE06 relaxation and search for lower states, in the DFT code (161 atoms): 19 s on one H200.", "HSE06 saddle search and search for lower states, in the DFT code (161 atoms): 33 s on one H200.", "PBEsol relaxation and search for lower states of the perfect supercell, in the DFT code (160 atoms): 33 s on 8 vCPUs (AMD EPYC).", "PBEsol relaxation and search for lower states, in the DFT code (161 atoms): 128 s on 8 vCPUs (Intel Xeon).", "PBEsol saddle search and search for lower states, in the DFT code (161 atoms): 131 s on 8 vCPUs (Intel Xeon)."]}